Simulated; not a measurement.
{"formula": "Sr2Fe2OSe2F2", "space_group": "I4/mmm", "property": "surface energy and band edges", "of": {"face": "(0 0 1)", "terminations": ["half a plane of Se, with Sr at 1.48 Å beneath it as cut", "half a plane of Se, with Fe2O at 1.80 Å beneath it as cut"]}, "method": {"name": "r²SCAN on a slab, with HSE06 for the band edges that are marked so", "program": "dft", "known_error": "Magnets with a gap are untested, and on ten faces of other crystals ionisation energies were on average 0.8 eV too low in r²SCAN and 0.4 eV off in HSE06, and up to 1.7 and 1.1 too low."}, "notes": ["The slab was started in the crystal's magnetic order, and no other was tried at the face.", "The band edges are the crystal's own, and leave out the face's states in the gap, which either side may hold.", "The moments are sizes, for each element's outermost atoms, however deep those lie. Each is within a sphere whose radius is about 0.4 of its atom's shortest bond, so a change in that bond at the face changes the value by that alone.", "The cut leaves half of one plane on each side, and a face that ends in a whole plane can have very different values.", "The slab's two sides differ, so its energy and stress are their means, and any pair of numbers is in the order of the terminations.", "The slab's atoms weren't shaken in DFT, so any distortion that orders the orbitals at the face may have been missed. In our tests with a U on six faces whose ions have a choice of orbitals, shaking lowered two surface energies, by 12 and 23%.", "The slab is bare and stoichiometric. A learned potential (PET-OMat) chose its cut and starting positions, from which r²SCAN relaxed it, with its middle held. A reconstruction may have been missed.", "The remaining notes are on the crystal's structure and ground state.", "r²SCAN can choose the wrong magnetic order, or give one to a crystal that really has none.", "r²SCAN puts the magnetic metals Cr, Fe and Co too low in energy beside many of their compounds, so this crystal's energy above the hull may be too high."], "caution": "Some of these results are doubtful; see the notes after them.", "values": {"mean_surface_energy_J_per_m2": 0.92, "ionisation_energy_eV": [5.31, 5.5], "electron_affinity_eV": [4.67, 4.86], "ionisation_energy_hse06_eV": [6.67, 6.96], "electron_affinity_hse06_eV": [3.64, 3.94], "filled_surface_states_above_valence_top_eV": 0.16, "mean_tensile_surface_stress_averaged_over_directions_N_per_m": 0.2, "outer_atoms_move_out_from_slab_middle_A": [{"Se": -0.27}, {"Se": -0.2}], "moment_within_spheres_of_topmost_atoms_μB": [{"Fe": 3.22}, {"Fe": 3.17}], "their_moment_within_spheres_in_the_crystal_μB": [{"Fe": 3.22}, {"Fe": 3.22}]}, "structure": {"cell": {"a": 4.069, "c": 18.755}, "sites": [["Sr", "4e", 0, 0, 0.1746], ["Fe", "4c", 0, 0.5, 0], ["O", "2a", 0, 0, 0], ["Se", "4e", 0, 0, 0.4042], ["F", "4d", 0, 0.5, 0.25]], "relaxed_in": "r²SCAN", "starting_structure": "a calculated one from the Materials Project", "slab": {"atoms": 108, "thickness_A": 28.1, "surface_cell": {"a": 8.14, "b": 8.14, "gamma": 90.0}}}, "ground_state": {"method": "r²SCAN", "program": "dft", "energy_above_hull_meV_per_atom": 26, "magnetic_order": "antiferromagnetic"}, "notes_on_the_results": {"notes": ["Those differ slightly, which adds to the error of any difference between the runs, and can by itself fail a check.", "The cut breaks 12.1 Fe–Se (2.71 Å) and 12.1 Sr–Se (3.23 Å) bonds per nm², besides 6.0 Sr–O (3.27 Å) contacts, for the two new faces together.", "Another cut of this face, which the learned potential puts about as low or lower, wasn't calculated to the end or failed a check.", "The remaining notes are on the crystal's structure and ground state.", "Without a U, the gap in r²SCAN of a compound with moments on an open d shell can be several times too narrow."]}, "run_times": {"this_property": ["The learned potential PET-OMat, first guess at the structure, which DFT may not use (36 atoms): 10 s on 4 vCPUs (AMD EPYC).", "The learned potential PET-OMat, screening and relaxations of candidate slabs, 5 runs: from 46 s (at most 96 atoms, 1 face) to 2.4 min (at most 173 atoms, 4 faces) on 16 vCPUs, summing to 7.6 min.", "r²SCAN single point, 23 runs (spin-polarised): from 25 s (72 atoms, 4 k-points, cell with vacuum) to 14 min (108 atoms, 12 k-points, cell with vacuum) on 16 vCPUs, summing to 1.7 h.", "r²SCAN relaxation in a fixed cell, 10 runs (spin-polarised, cell with vacuum): from 1.7 min (72 atoms, 9 k-points, 6 steps) to 20 min (108 atoms, 9 k-points, 8 steps) on 16 vCPUs, summing to 81 min.", "r²SCAN single point with band energies, 7 runs (spin-polarised): from 8 s (36 atoms, 12 k-points, bands at 1 k-point) to 26 min (108 atoms, 12 k-points, bands at 17 k-points, cell with vacuum) on 16 vCPUs, summing to 88 min.", "HSE06 single point with band energies (36 atoms, 12 k-points, bands at 2 k-points, spin-polarised): 81 s on 32 vCPUs (Intel Xeon).", "HSE06 single point, 5 runs (72 atoms, 4 k-points, spin-polarised, cell with vacuum): 4.0 to 20 min each on 16 vCPUs, summing to 60 min.", "r²SCAN single point (108 atoms, 16 k-points, spin-polarised, cell with vacuum): 35 min on 16 vCPUs (AMD EPYC).", "r²SCAN single point, 3 runs (49 k-points, spin-polarised, cell with vacuum): from 24 min (72 atoms) to 2.2 h (108 atoms) on 32 vCPUs, summing to 4.5 h.", "r²SCAN relaxation in a fixed cell, 2 runs (72 atoms, spin-polarised, cell with vacuum): 35 min (9 k-points, 8 steps) and 93 min (25 k-points, 4 steps) on 16 vCPUs.", "r²SCAN relaxation in a fixed cell (108 atoms, 25 k-points, spin-polarised, cell with vacuum, 5 steps): 85 min on 32 vCPUs (AMD EPYC).", "r²SCAN single point with band energies (108 atoms, 49 k-points, bands at 13 k-points, spin-polarised, cell with vacuum): 4.4 h on 32 vCPUs (Intel Xeon).", "Together these used 463 vCPU-hours.", "These runs were for 6 cuts of its faces together."]}}